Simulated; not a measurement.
{"formula": "Li4CrSiO6", "space_group": "C2", "property": "relaxed structure and formation energy", "method": {"name": "r²SCAN+U (U = 1 eV on Cr)", "program": "dft", "known_error": "On oxides and halides with a U in our tests, it missed measured formation enthalpies by 0.03 eV per atom and volumes by 1% on average. Its competing phases and elements may have used any of our builds. Put on one zero, their energies agreed within 0.13 meV per atom in nine of ten, but about one magnetic run in fifty ended in another state."}, "notes": ["A learned potential took the relaxation's first steps, and DFT finished it. No distortion of lower symmetry was looked for, except any that an order of spins or orbitals brings, so the crystal may be unstable against one.", "The hull is built from a list of measured and predicted phases of these elements, in the same method. Most of those were relaxed by a learned potential and then loosely by DFT, which in a few left the potential's cell as it was.", "The energies of the metals with a U, and of O₂, F₂ and Cl₂, each have a shift that is fitted to measured formation enthalpies.", "A label such as Li1 counts that element's sites, in the structure's order.", "The formation energy is relative to bcc Li, Cr's fitted energy, diamond Si and O₂'s fitted energy.", "Our list of phases has no other structure of this formula, so none was compared.", "r²SCAN+U can choose the wrong magnetic order, or give one to a crystal that really has none."], "caution": "Some of these results are doubtful; see the notes after them.", "structure": {"cell": {"a": 4.895, "b": 8.338, "c": 4.989, "beta": 110.11}, "sites": [["Li", "2a", 0, 0, 0], ["Li", "2a", 0, 0.3171, 0], ["Li", "2a", 0, 0.6524, 0], ["Li", "2b", 0, 0.1507, 0.5], ["Cr", "2b", 0, 0.4817, 0.5], ["Si", "2b", 0, 0.8229, 0.5], ["O", "4c", 0.2092, 0.6647, 0.7189], ["O", "4c", 0.2319, 0.8356, 0.2839], ["O", "4c", 0.2393, 0.9693, 0.7208]], "relaxed_in": "r²SCAN+U (U = 1 eV on Cr)", "before_relaxation": {"source": "a calculated one from the Open Quantum Materials Database", "space_group": "C2", "cell": {"a": 4.903, "b": 8.377, "c": 4.979, "beta": 109.93}, "sites": [["Li", "2a", 0, 0, 0], ["Li", "2a", 0, 0.3161, 0], ["Li", "2a", 0, 0.6531, 0], ["Li", "2b", 0, 0.1524, 0.5], ["Cr", "2b", 0, 0.4832, 0.5], ["Si", "2b", 0, 0.823, 0.5], ["O", "4c", 0.2119, 0.6649, 0.7217], ["O", "4c", 0.2309, 0.8339, 0.2811], ["O", "4c", 0.2387, 0.9703, 0.7229]]}}, "values": {"formation_energy_eV_per_atom": -2.478, "energy_above_hull_meV_per_atom": 53, "band_gap_eV": 0.79, "gap_is_direct": true, "least_direct_gap_eV": 0.79, "density_g_per_cm3": 3.54, "volume_Å3_per_atom": 7.97, "magnetic_order": "ferromagnetic", "kind_of_order_is_decided_in_this_method": false, "net_moment_μB_per_formula_unit": 2.0, "dimensions_of_bonding": 3, "is_polar": true, "nearest_neighbours_Å": {"Si–O": 1.79, "Cr–O": 1.84, "Li–O": 1.99}, "neighbours": {"Li1, Li2 and Li3": "6 O at 1.99 to 2.24 Å [LiO₆ octahedron, uneven bonds, angles 76 to 104°]", "Li4": "6 O (2 at 2.00 and 4 at 2.07 Å) [LiO₆ octahedron, angles 79 to 98°]", "Cr": "6 O (2 at 1.84 and 4 at 1.95 Å) [CrO₆ octahedron, angles 77 to 97°]", "Si": "6 O (4 at 1.79 and 2 at 1.82 Å) [SiO₆ octahedron, angles 85 to 94°]", "O1, O2 and O3": "1 Si at 1.79 to 1.82 Å, 1 Cr at 1.84 to 1.95 Å and 4 Li at 1.99 to 2.24 Å"}, "shortest_distances_of_other_pairs_Å": {"Li–Li": 2.64, "Li–Si": 2.73, "Li–Cr": 2.76, "Cr–Si": 2.78}, "lowest_mixture_of_other_formulas": [{"formula": "Li2SiO3", "space_group": "Cmc2_1", "share_of_atoms": 0.5, "formation_energy_eV_per_atom": -2.808, "structure_is_from": "the Materials Project"}, {"formula": "Li3CrO4", "space_group": "Pmn2_1", "share_of_atoms": 0.333, "formation_energy_eV_per_atom": -2.174, "structure_is_from": "the Materials Project"}, {"formula": "LiCrO2", "space_group": "R-3m", "share_of_atoms": 0.167, "formation_energy_eV_per_atom": -2.41, "structure_is_from": "the Materials Project"}], "energy_above_that_mixture_meV_per_atom": 53}, "notes_on_the_results": {"notes": ["Through their 6 O, Li1 to Li3 each share edges with 8 Li, 2 Cr and 2 Si, and corners with 2 Li (Li–O–Li 167 to 169°), 2 Cr and 2 Si. Through its 6 O, Li4 shares edges with 6 Li, 3 Cr and 3 Si, and corners with 6 Li (Li–O–Li 167 to 169°). Through its 6 O, Cr shares edges with 9 Li and 3 Si, and corners with 6 Li. Through its 6 O, Si shares edges with 9 Li and 3 Cr, and corners with 6 Li.", "The magnetic order is undecided, since the lowest states are too close to rank with confidence.", "The gap depends on the order: in r²SCAN+U and on the same k-points, another state, with opposed spins and no net moment, has a gap that is 0.23 eV wider.", "Occupations of the d shells' natural orbitals, out of 1 for each spin, with U = 1 eV on Cr: Cr, majority 0.99 × 2, 0.43, 0.37, 0.34 and minority 0.34, 0.32, 0.20, 0.14, 0.13.", "The electrons with a U may settle in several states, and this is the lowest that a search found in this cell.", "The band gap is direct, at the zone-boundary point k = (0, 1, 0). Both edges of the gap belong to the majority spin. Here k is in the reciprocal axes of the conventional cell.", "In our tests on oxides of tetravalent or pentavalent Cr, so narrow a gap in r²SCAN with a U was typically a quarter of HSE06's. So it may be several times too narrow, though the only one that we could set against measurement was too wide."]}, "run_times": {"relaxation_and_ground_state": ["The learned potential PET-OMat, first guess at the structure, which DFT may not use (12 atoms): 12 s on 4 vCPUs (AMD EPYC).", "r²SCAN+U single point, 7 runs (12 atoms): from 14 s (192 k-points, light settings) to 27 s (100 k-points, spin-polarised) on 4 vCPUs (Intel Xeon), summing to 2.4 min.", "r²SCAN+U single point, 10 runs (spin-polarised): from 11 s (24 atoms, 96 k-points, light settings) to 63 s (48 atoms, 128 k-points) on 16 vCPUs (Intel Xeon), summing to 4.3 min.", "r²SCAN+U search for the lowest filling of the orbitals, 2 runs (12 atoms, 3×3×3 k-mesh, spin-polarised, light settings): 15 to 41 s each on 4 vCPUs (Intel Xeon).", "r²SCAN+U relaxation (12 atoms, 192 k-points, spin-polarised, 7 steps): 24 s on 16 vCPUs (Intel Xeon).", "r²SCAN+U single point with band energies, 3 runs (12 atoms, 8×8×8 k-mesh, spin-polarised): from 23 s (bands at 402 k-points) to 32 s (bands at 17 k-points) on 16 vCPUs (Intel Xeon), summing to 85 s.", "Together these used 1.9 vCPU-hours."]}}